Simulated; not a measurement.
{"material": "amorphous Si₆₀C₂₇N₁₃ at 2.200 g/cm³", "nominal_atomic_percent": {"C": 27.0, "N": 13.0, "Si": 60.0}, "how_its_cells_were_made": "Learned potentials (NEPs) cooled 6 melts of about 100 atoms (starting temperature 3100 to 3400 K) at 7.4 to 120 K/ps, at the stated density. Of several coolings of each, the amorphous one of lowest energy was annealed by the learned potential PET-MAD. The amorphous ones were 1 from NEP89 and 5 from the NEP fitted to PBEsol. VASP, in r²SCAN+rVV10 without spin, then relaxed each glass's atoms at 0 K. Springs hindered gas molecules from forming while it was hot. The density is an input. So fast a quench leaves far more dangling bonds than a real film has, and the composition may really crystallise or unmix.", "remarks": ["Some of these results are doubtful; see the notes after them."], "cell": "Number 3 of 3. One cell's values scatter about the glass's.", "atoms_in_the_cell": {"C": 27, "N": 12, "Si": 59}, "structure": {"method": "A learned potential's quench, last relaxed in r²SCAN+rVV10 by our DFT code.", "cubic_cell_side_angstrom": 11.75, "positions_angstrom": {"C": [[4.54, 6.96, 0.14], [2.62, 11.09, 5.89], [10.09, 11.64, 8.88], [6.94, 1.81, 4.49], [4.85, 6.03, 6.09], [0.01, 10.36, 11.14], [6.41, 8.9, 1.64], [5.97, 1.87, 1.88], [8.07, 10.41, 5.52], [4.06, 10.15, 8.38], [2.74, 8.77, 10.63], [7.58, 3.81, 7.23], [9.29, 5.34, 2.32], [8.08, 1.79, 9.46], [4.35, 9.49, 3.52], [8.62, 9.81, 11.24], [5.37, 11.55, 6.11], [9.49, 3.18, 5.32], [7.19, 10.64, 8.54], [6.32, 0.07, 11.26], [7.99, 6.94, 11.64], [4.37, 7.23, 8.67], [6.55, 8.54, 6.83], [4.84, 6.42, 3.12], [4.27, 3.56, 4.14], [5.82, 2.71, 10.65], [6.63, 4.74, 1.04]], "N": [[11.22, 10.88, 5.88], [5.88, 8.96, 10.5], [8.26, 1.05, 6.85], [7.43, 4.85, 9.65], [0.97, 9.95, 8.25], [4.09, 4.07, 1.27], [9.79, 9.07, 7.61], [7.0, 4.68, 4.18], [8.92, 8.27, 2.38], [2.07, 2.27, 2.69], [2.11, 5.21, 2.74], [4.12, 0.64, 3.71]], "Si": [[6.97, 10.3, 10.38], [0.59, 5.6, 2.03], [1.37, 10.63, 2.82], [3.38, 8.46, 0.6], [5.26, 1.99, 3.68], [10.15, 10.68, 10.48], [7.17, 0.36, 5.66], [3.36, 6.52, 10.27], [9.68, 7.43, 8.47], [9.42, 3.09, 11.6], [5.81, 6.88, 7.44], [4.19, 10.96, 4.73], [9.22, 6.91, 1.34], [11.06, 10.39, 7.62], [5.04, 1.05, 10.34], [1.2, 2.19, 4.34], [6.2, 7.86, 0.08], [9.98, 1.96, 9.28], [4.88, 9.95, 1.72], [2.95, 6.43, 3.72], [7.65, 3.46, 5.27], [10.84, 3.44, 4.2], [5.34, 5.2, 4.45], [7.41, 1.64, 11.15], [11.48, 7.59, 1.26], [7.75, 1.88, 2.72], [9.44, 8.12, 4.08], [9.12, 2.61, 7.02], [8.28, 0.32, 8.38], [4.35, 8.83, 9.61], [3.05, 5.45, 5.98], [2.92, 0.74, 2.4], [8.79, 8.07, 10.43], [5.66, 10.24, 7.42], [9.4, 11.41, 2.52], [0.95, 11.51, 5.03], [5.73, 8.16, 3.33], [2.72, 8.69, 2.92], [3.71, 0.79, 6.75], [8.11, 9.52, 7.31], [1.45, 10.02, 10.03], [7.27, 8.66, 5.07], [9.82, 10.42, 4.77], [8.16, 9.61, 1.54], [7.7, 5.59, 8.07], [10.55, 3.97, 1.85], [4.93, 5.65, 1.39], [3.36, 0.08, 9.06], [7.71, 4.41, 2.57], [3.09, 3.02, 5.59], [10.55, 5.97, 3.67], [6.99, 3.26, 9.07], [3.26, 7.36, 7.17], [3.07, 3.74, 2.63], [5.17, 0.38, 1.09], [11.5, 10.11, 1.22], [5.54, 3.28, 0.69], [2.51, 9.76, 7.27], [7.79, 5.11, 11.33]]}}, "density": {"method": "It's an input.", "g_per_cm3": 2.2}, "pressure": {"method": "The static pressure at that density, in r²SCAN+rVV10 by our DFT code.", "known_error": "It was within 1.5 GPa of VASP's in 19 films. It depends on the quench, and isn't a prediction of a deposited film's stress.", "gpa": -6.4}, "thermal_conductivity": {"method": "Calculated by the harmonic theory of Allen and Feldman, in r²SCAN+rVV10 without spin, by our plane-wave PAW DFT code. That relaxed the cell's atoms again at its volume, to 0.003 eV/Å, and found its force constants by perturbation theory, at 500 eV and the k-point (¼, ¼, ¼). They were interpolated to 4×4×4 wavevectors, with the long-ranged forces of the Born charges. A mode's diffusivity sums its couplings to the others by the heat flux, and we gave that sum's delta function a Gaussian's standard deviation of 1.4 meV, which is four spacings of the lower half of the modes. The modes have Bose–Einstein statistics, and the structure is frozen at every temperature. Anharmonicity, the long free paths of sound waves, any electrons' heat and a film's interfaces are left out.", "known_error": "It failed its check, and can read far too low. For 17 films of silicon nitride, silicon and carbon at room temperature, it gave a median 0.7 of the measured value, and 0.4 to 1.0 for eight in ten. It told them apart no better than one constant does. Hydrogenated silicon came out at a third of the measured value, and a bulk diamond-like carbon at under a tenth. Three carbon films read 0.8 to 1.5 at room temperature, and 0.4 to 0.9 at 100 K.", "cautions": ["Some of these results are doubtful; see the notes after them."], "at_300_k_w_per_m_k": 0.782, "along_x_y_and_z_at_300_k_w_per_m_k": [0.667, 0.793, 0.884], "by_temperature_w_per_m_k": {"100 K": 0.373, "150 K": 0.544, "200 K": 0.656, "250 K": 0.731, "300 K": 0.782, "400 K": 0.843, "500 K": 0.877, "600 K": 0.897}, "notes_on_the_results": {"cautions": ["In this cell, halving or doubling the Gaussian changes the value at 100 K by 17%."]}}, "dielectric_response": {"method": "Perturbation theory in r²SCAN+rVV10 by our DFT code, on a shifted 2×2×2 mesh, with the ions' part from the harmonic modes at Γ. One soft mode can dominate that part in a cell.", "known_error": "These weren't checked against measurements, and defect levels in a quenched cell's gap can inflate them. In 16 cells the electronic constant was a median 7% above that of a method in VASP, and the static one 11%.", "electronic_dielectric_constant": 9.48, "static_dielectric_constant": 13.6, "mean_born_charges_e": {"C": -2.71, "N": -3.23, "Si": 1.9}}, "notes_on_the_results": {"remarks": ["At this density 3 of the 6 melts ended with a large hole, or with no network that runs through the cell in all three directions, and are left out.", "The cells that count have small voids, as 4% of their volume lies over 2.5 Å from any atom."]}, "run_times": ["r²SCAN+rVV10 relaxation, perturbation theory with a field and Allen–Feldman sums in our DFT code (98 atoms): 804 s on 16 vCPUs (AMD EPYC)."]}